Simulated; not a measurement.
{"formula": "Li4FeTeO6", "space_group": "C2", "property": "effective masses", "method": {"name": "r²SCAN+U without spin–orbit coupling or phonons, as the bare bands' conductivity masses, averaged over each edge's carriers at 300 K", "program": "The DFT code and BoltzTraP2 26.3.1"}, "notes": ["A carrier's mass is the harmonic mean over directions.", "The distance to the next band is the least at one k-point, among the states within 0.1 eV of the edge.", "A density-of-states mass is that of one band with both spins which would hold as many carriers.", "The moments are held in their order, which a real crystal may have lost at 300 K. Another order, even of nearly the same energy, can halve or double a heavy mass.", "These masses can depend strongly on the U, and with the same U two codes differed by a quarter in one of our tests. Real carriers in such a crystal may hop as small polarons, which are left out.", "Coordinates of k are in the reciprocal axes of the conventional cell.", "The remaining notes are on the crystal's structure and ground state.", "In our tests on oxides, the gap in r²SCAN with a U missed measured ones by 0.5 eV on average, and was about as often too wide as too narrow.", "r²SCAN+U can choose the wrong magnetic order, or give one to a crystal that really has none."], "caution": "Some of these results are doubtful; see the notes after them.", "values": {"electron_mass_mₑ": 0.64, "electron_masses_by_direction_mₑ": {"at 3° from [101]": 0.56, "along b": 0.63, "at 2° from [10−1]": 0.74}, "electron_density_of_states_mass_mₑ": 0.4, "effective_density_of_conduction_states_at_300_K_per_cm3": 6.2e+18, "conduction_bottom_at": "Γ", "distance_to_the_next_conduction_band_of_its_spin_eV": 3.31, "distance_to_the_conduction_bottom_of_the_other_spin_eV": 0.11, "hole_mass_mₑ": 9.7, "hole_masses_by_direction_mₑ": {"at 15° from a": 5.3, "at 15° from the normal to the ab plane": 10, "along b": 48}, "hole_density_of_states_mass_mₑ": 8.7, "effective_density_of_valence_states_at_300_K_per_cm3": 6.4e+20, "valence_top_at": "near k = (0.5, 0, 0.08)", "distance_to_the_next_valence_band_of_its_spin_eV": 2.22, "distance_to_the_valence_top_of_the_other_spin_eV": 0.96}, "structure": {"cell": {"a": 5.258, "b": 8.999, "c": 5.153, "beta": 111.04}, "sites": [["Li", "2a", 0, 0, 0], ["Li", "2a", 0, 0.3272, 0], ["Li", "2a", 0, 0.6628, 0], ["Li", "2b", 0, 0.1625, 0.5], ["Fe", "2b", 0, 0.4949, 0.5], ["Te", "2b", 0, 0.8308, 0.5], ["O", "4c", 0.2278, 0.8305, 0.278], ["O", "4c", 0.2258, 0.6768, 0.7358], ["O", "4c", 0.2309, 0.9808, 0.7383]], "relaxed_in": "r²SCAN+U (U = 2.5 eV on Fe)", "starting_structure": "a calculated one from the Open Quantum Materials Database"}, "ground_state": {"method": "r²SCAN+U", "program": "dft", "energy_above_hull_meV_per_atom": 31, "magnetic_order": "ferromagnetic", "kind_of_order_is_decided_in_this_method": false}, "notes_on_the_results": {"notes": ["The remaining notes are on the crystal's structure and ground state.", "The magnetic order is undecided, since the lowest states are too close to rank with confidence.", "The gap depends on the order: in r²SCAN+U and on the same k-points, another state, with opposed spins and no net moment, has a gap that is 0.10 eV wider."], "on_the_method": {"known_error": "We have no test on magnets or on bands as narrow as its holes', whose masses depend strongly on the functional and the U, and whose real carriers often hop as small polarons."}}, "run_times": {"this_property": ["r²SCAN+U single point with band energies, 6 runs (12 atoms, 392 k-points, spin-polarised): from 12 s (bands at 1 k-point) to 25 s (bands at 320 k-points) on 16 vCPUs, summing to 2.0 min.", "BoltzTraP2, band interpolation and Boltzmann transport (12 atoms, 3 bands, 418 irreducible k-points): 8 s on 4 vCPUs (AMD EPYC).", "Together these used 32 vCPU-minutes."]}}